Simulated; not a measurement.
{"formula": "LiCaMoF6", "space_group": "P4_2nm", "property": "refractive index and optical absorption", "method": {"name": "r²SCAN+U by independent particles, moved to HSE06's gap, without excitons, local fields, phonons or spin–orbit coupling", "program": "dft", "known_error": "We have no test on magnets, and in our tests on 54 other crystals with direct gaps over 1.2 eV, it missed the refractive index measured below the gap by 3% on average."}, "notes": ["In a magnet one shift for all transitions is crude, and those within an ion's own shell, which colour many such crystals, are missing.", "The onsets share the error of HSE06's gap. In our one test on a magnet of a 4d or 5d metal HSE06's gap was about 2 eV wider than the measured one, and in 44 magnetic insulators of 3d metals it missed by 0.7 eV on average.", "The remaining notes are on the crystal's structure and ground state.", "The gap in r²SCAN+U may be too narrow, but a U on Mo or W can also open a gap in a crystal that is really a metal.", "r²SCAN+U can choose the wrong magnetic order, or give one to a crystal that really has none."], "caution": "The crystal's structure or ground state is in some doubt; see the notes after the results.", "values": {"refractive_index_at_long_wavelengths": 1.52, "electronic_permittivity": 2.31, "refractive_index_at_589_nm": 1.53, "refractive_index_at_589_nm_by_polarisation": {"across c": 1.52, "along c": 1.55}, "birefringence_at_long_wavelengths": 0.029, "birefringence_at_589_nm": 0.031, "abbe_number": 67, "onset_of_direct_absorption_at_1_per_μm_eV": 7.48, "onset_above_band_gap_eV": 3.04, "onset_of_direct_absorption_at_10_per_μm_eV": 8.47, "direct_absorption_at_589_nm_per_μm": 0, "efficiency_of_an_ideal_solar_cell_0.5_μm_thick_by_direct_absorption_percent": 0.0}, "structure": {"cell": {"a": 4.926, "c": 9.927}, "sites": [["Li", "2a", 0, 0, 0], ["Ca", "2a", 0, 0, 0.3305], ["Mo", "2a", 0, 0, 0.6645], ["F", "4c", 0.1822, 0.1822, 0.8294], ["F", "4c", 0.2001, 0.2001, 0.5098], ["F", "4c", 0.2032, 0.2032, 0.1563]], "relaxed_in": "r²SCAN+U (U = 2.7 eV on Mo)", "starting_structure": "a calculated one from the Alexandria database"}, "ground_state": {"method": "r²SCAN+U", "program": "dft", "energy_above_hull_meV_per_atom": 24, "magnetic_order": "ferromagnetic", "kind_of_order_is_decided_in_this_method": false}, "notes_on_the_results": {"notes": ["Every transition is moved up by 0.13 eV, which makes the least direct gap 5.10 eV, as in HSE06. The band gap in HSE06 is 4.45 eV, and without a phonon or the flip of a spin nothing is absorbed between the two.", "The transition across r²SCAN+U's least direct gap, at Γ, is forbidden or nearly so: its Kane energy 2|p|²/m is under 0.01 eV. No transition at that point up to 3.0 eV higher has a mean Kane energy of 1 eV.", "Direct absorption that is under 1 per μm, but can still matter in a thick piece, begins at the least direct gap of 5.10 eV.", "The polarisations' onsets lie close together: their spread, from where one reaches 1 per μm to where all do, is 0.02 eV.", "Up to 12 eV, the mean ε₂, smoothed by 0.1 eV, has peaks of 0.24 at 7.8 eV and 3.0 at 9.6 eV.", "The remaining notes are on the crystal's structure and ground state.", "The magnetic order is undecided, since the lowest states are too close to rank with confidence."]}, "run_times": {"this_property": ["HSE06 single point, 2 runs (18 atoms, 32 k-points, spin-polarised): 20 to 28 s each on 16 vCPUs.", "PBEsol+U single point (18 atoms, 18 k-points, spin-polarised): 14 s on 4 vCPUs (Intel Xeon).", "r²SCAN+U single point with independent-particle optics (18 atoms, 192 k-points, 48-point k-mesh for the optics, 145 bands, k·p interpolation between the k-points, spin-polarised): 62 s on 16 vCPUs (Intel Xeon).", "r²SCAN+U single point with independent-particle optics (18 atoms, 192 k-points, 1 k-point for the optics, 54 empty bands, spin-polarised): 48 s on 16 vCPUs (Intel Xeon).", "Together these used 43 vCPU-minutes."]}}